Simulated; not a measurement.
{"formula": "CsPb2Br5", "space_group": "I4/mcm", "property": "the gap in a hybrid whose share of exact exchange follows the crystal's screening", "method": {"name": "a dielectric-dependent hybrid, starting from the crystal as relaxed in r²SCAN+rVV10", "program": "dft", "run_in": "DD-r²SCANH with spin–orbit coupling", "in_general": "DD-r²SCANH is r²SCAN with a share 1/ε∞ of exact exchange at every range. Elements beyond Ni bring spin–orbit coupling, except beside some lanthanides. Zero-point motion, narrowing wide gaps by up to 1 eV, is omitted. Allowing for both, over 39 solids (Riemelmoser et al., 2026, Nat. Commun. 17, 8323) its mean error was 0.1 eV for gaps under 4.5 eV and 0.4 above. HSE06 rivals it only below 2 eV. The DFT code gives the permittivity and the levels, and our own scripts find the band edges among them.", "caveats": ["This hybrid has no fitted number, but its authors chose r²SCAN as its base by agreement with measured band gaps, and this crystal may have been among those compared."]}, "structure": {"cell": {"a": 8.452, "c": 14.983}, "sites": [["Cs", "4a", 0, 0, 0.25], ["Pb", "8h", 0.1653, 0.6653, 0], ["Br", "4c", 0, 0, 0], ["Br", "16l", 0.1527, 0.6527, 0.3691]], "relaxed_in": "r²SCAN+rVV10", "starting_structure": "a calculated one from the Materials Project"}, "values": {"band_gap_by_DD-r²SCANH_in_eV": 4.06, "excess_of_the_least_direct_gap_over_the_band_gap_by_DD-r²SCANH_in_eV": 0.21, "electronic_permittivity_by_r²SCAN": 4.43}, "notes_on_the_results": {"notes": ["The DFT code calculated the crystal as relaxed in r²SCAN+rVV10, with no atom moved, in the dielectric-dependent hybrid DD-r²SCANH, which here is r²SCAN with 22.6% exact exchange at every range.", "That share is the inverse of the electronic permittivity, which by perturbation theory in r²SCAN is 4.43, the mean of the principal values 3.69, 4.80 and 4.80.", "Band gap in DD-r²SCANH, with spin–orbit coupling: 4.06 eV, indirect, from a point near k = (0.53, 0, 0.02) to the zone-boundary point k = (0, 0, 1). The least direct gap is 4.27 eV, at a point near k = (0.07, 0.07, 1). Without the coupling the band gap is 4.70 eV. The change that the coupling makes was found on a coarser k-mesh. Here k is in the reciprocal axes of the conventional cell."]}, "run_times": {"this_calculation": ["r²SCAN DFPT permittivity and Born charges with their ground state (16 atoms, 16 k-points, further k-points of its own for the field's response): 13 s on 16 vCPUs (AMD EPYC).", "r²SCAN-based global hybrid single point with band energies, 2 runs (16 atoms): 82 s (2×2×2 k-mesh, bands at 4 k-points) and 2.0 min (16 k-points, bands at 5 k-points) on 16 vCPUs.", "r²SCAN+SOC single point with band energies (16 atoms, 16 k-points, with a search for the band edges over many further k-points): 30 s on 16 vCPUs (AMD EPYC).", "r²SCAN-based global hybrid+SOC single point with band energies (16 atoms, 2×2×2 k-mesh, bands at 3 k-points): 3.1 min on 32 vCPUs (AMD EPYC).", "Together these used 2.7 vCPU-hours."]}}